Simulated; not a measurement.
{"formula": "C5H11NO", "space_group": "Fdd2", "property": "relaxed structure and formation energy", "method": {"name": "r²SCAN+rVV10", "program": "dft", "known_error": "On molecular and organic crystals with hydrogen in our tests, none with a Hubbard U, it put 14 formation energies 0.1 eV per atom below their measured enthalpies, and made volumes 5% too small, on average. Its competing phases and elements may have used any of our builds. Put on one zero, their energies agreed within 0.13 meV per atom in nine of ten, but about one magnetic run in fifty ended in another state."}, "notes": ["The hull is built from a list of measured and predicted phases of these elements, in the same method. Most of those were relaxed by a learned potential and then loosely by DFT, which in a few left the potential's cell as it was.", "The formation energy leaves out zero-point energy, which matters with so much hydrogen, and in our tests those of compounds rich in N–H bonds lay 0.06 to 0.19 eV per atom below their measured enthalpies.", "The cohesive energy is relative to free atoms, and not to free molecules.", "An organic compound can lie far above the hull and still keep, since its bonds change only over high barriers.", "The groups are judged by their atoms' distances, and leave out bonds to metals.", "A label such as C1 counts that element's sites, in the structure's order.", "The formation energy is relative to graphite, H₂ molecules, O₂ molecules and N₂ molecules.", "In a crystal of molecules, the gap in r²SCAN+rVV10 was typically 35 to 45% narrower than by G₀W₀ in our tests."], "structure": {"cell": {"a": 18.451, "b": 20.541, "c": 5.866}, "sites": [["C", "16b", 0.0452, 0.1005, 0], ["C", "16b", 0.0747, 0.068, 0.2131], ["C", "16b", 0.0989, 0.3063, 0.0357], ["C", "16b", 0.1072, 0.1171, 0.839], ["C", "16b", 0.1211, 0.0092, 0.1533], ["H", "16b", 0.0095, 0.0655, 0.9107], ["H", "16b", 0.0192, 0.3241, 0.4288], ["H", "16b", 0.0299, 0.0538, 0.3251], ["H", "16b", 0.0427, 0.2365, 0.2038], ["H", "16b", 0.0539, 0.3177, 0.9217], ["H", "16b", 0.0869, 0.4706, 0.5785], ["H", "16b", 0.0858, 0.1381, 0.6815], ["H", "16b", 0.1079, 0.1036, 0.3051], ["H", "16b", 0.108, 0.4038, 0.1703], ["H", "16b", 0.1043, 0.2391, 0.5575], ["H", "16b", 0.1159, 0.0212, 0.696], ["O", "16b", 0.0046, 0.1557, 0.0664], ["N", "16b", 0.0705, 0.2778, 0.2467]], "relaxed_in": "r²SCAN+rVV10", "before_relaxation": {"source": "a measured one from the Crystallography Open Database", "space_group": "Fdd2", "cell": {"a": 18.641, "b": 21.346, "c": 5.935}, "sites": [["C", "16b", 0.0467, 0.1067, 0], ["C", "16b", 0.0721, 0.0726, 0.2097], ["C", "16b", 0.0992, 0.3106, 0.0424], ["C", "16b", 0.1101, 0.1208, 0.8469], ["C", "16b", 0.1144, 0.0141, 0.1467], ["H", "16b", 0.0123, 0.0791, 0.9172], ["H", "16b", 0.0145, 0.3218, 0.4572], ["H", "16b", 0.0302, 0.0607, 0.3026], ["H", "16b", 0.0537, 0.2456, 0.2202], ["H", "16b", 0.0573, 0.3204, 0.9459], ["H", "16b", 0.0826, 0.4843, 0.567], ["H", "16b", 0.0927, 0.1402, 0.7055], ["H", "16b", 0.1028, 0.1009, 0.3004], ["H", "16b", 0.1074, 0.4008, 0.172], ["H", "16b", 0.1178, 0.2434, 0.5352], ["H", "16b", 0.1191, 0.0316, 0.7086], ["O", "16b", 0.01, 0.1619, 0.0684], ["N", "16b", 0.0747, 0.2806, 0.2513]]}}, "values": {"formation_energy_eV_per_atom": -0.263, "energy_above_hull_meV_per_atom": 107, "cohesive_energy_eV_per_atom": 4.26, "band_gap_eV": 5.08, "gap_is_direct": true, "least_direct_gap_eV": 5.08, "density_g_per_cm3": 1.21, "volume_Å3_per_atom": 7.72, "magnetic_order": "none", "covalent_groups_of_non_metals_per_formula_unit": {"C5H11NO": 1}, "dimensions_of_bonding": 0, "is_polar": true, "nearest_neighbours_Å": {"H–O": 1.01, "H–N": 1.02, "C–H": 1.09}, "neighbours": {"C1": "1 H at 1.11 Å, 1 O at 1.41 Å and 2 C at 1.52 Å", "C2 and C4": "2 H at 1.09 to 1.10 Å (108° apart) and 2 C at 1.52 Å (C–C–C 110 to 111°)", "C3 and C5": "2 H at 1.09 to 1.10 Å (107° apart), 1 N at 1.47 Å and 1 C at 1.52 Å (N–C–C 110°)", "H1, H3, H5, H6, H7, H8, H9, H10 and H11": "1 C at 1.09 to 1.11 Å", "H2": "1 O at 1.01 Å, facing 1 N at 1.71 Å (O–H···N 165°)", "H4": "1 N at 1.02 Å, facing 1 O at 1.97 Å (N–H···O 167°)", "O": "1 H at 1.01 Å and 1 C at 1.41 Å", "N": "1 H at 1.02 Å and 2 C at 1.47 Å (C–N–C 112°)"}, "lowest_mixture_of_other_formulas": [{"formula": "CH4", "space_group": "I-43m", "share_of_atoms": 0.417, "formation_energy_eV_per_atom": -0.258, "structure_is_from": "the Materials Project"}, {"formula": "NH3·H2O", "space_group": "Pbca", "share_of_atoms": 0.389, "formation_energy_eV_per_atom": -0.675}, {"formula": "C", "share_of_atoms": 0.194}], "energy_above_that_mixture_meV_per_atom": 107}, "measured": ["Measured at 100 K: a = 18.641 Å, b = 21.346 Å and c = 5.935 Å (Döring et al., CrystEngComm, 2015; COD 7219501). The relaxed volume is 5.9% smaller. In the measured cell, the relaxed fractional coordinates put every atom but H within 0.17 Å of its measured place, and every H within 0.32 Å. A measured place of H is often rough, above all where it was found with X-rays, which hardly see H and put it too near the atom that it is bonded to.", "Measured: volume 8.20 Å³/atom (100 K, diffraction)."], "notes_on_the_results": {"notes": ["DFT reaches this structure both by itself and after a learned potential has taken the relaxation's first steps. No distortion of lower symmetry was looked for, except any that an order of spins or orbitals brings, so the crystal may be unstable against one.", "Its volume ends 6% smaller than in the measured structure from which it began. The calculation leaves out thermal and zero-point expansion.", "The strongest bonds, judged by their lengths, form separate C₅H₁₁ON groups, and the shortest contact between those is H–N at 1.71 Å. Between atoms other than H it is O–N at 2.70 Å.", "Another structure of this formula, a measured one (COD 4318476) in space group P2_1/c, made of separate C₅H₁₁ON molecules whose atoms are bonded differently, lies 57 meV per atom below the crystal. That structure has a formation energy of −0.319 eV per atom and 7.9 Å³ per atom, and is listed with 72 atoms in its primitive cell. On its own mesh of k-points, that structure's gap is 5.5 eV in r²SCAN+rVV10.", "The relaxed crystal is itself among the listed phases, and the Materials Project or the COD lists a sample in its space group.", "No moments survive from a start with parallel spins.", "The band gap is direct, at Γ."]}, "run_times": {"relaxation_and_ground_state": ["The learned potential PET-MAD, first guess at the structure, which DFT may not use (72 atoms): 51 s on 4 vCPUs (Intel Xeon).", "r²SCAN+rVV10 single point, 2 runs (72 atoms, 24 k-points, spin-polarised): 16 to 17 s each on 16 vCPUs (AMD EPYC).", "r²SCAN+rVV10 relaxation, 4 runs (72 atoms): from 22 s (81 k-points, 2 steps) to 34 s (24 k-points, 12 steps) on 16 vCPUs, summing to 1.7 min.", "r²SCAN+rVV10 single point with band energies, 2 runs (72 atoms, 24 k-points): 11 s (bands at 4 k-points) and 30 s (bands at 45 k-points) on 16 vCPUs (AMD EPYC).", "Together these used 51 vCPU-minutes."]}}